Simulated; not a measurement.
{"formula": "ZrMo2O8", "space_group": "P-3m1", "property": "point defect", "of": {"defect": "Zr vacancy"}, "method": {"name": "r²SCAN+rVV10 supercell at one k-point, searched from several starting structures in PBEsol, corrected for its size, and set against HSE06's band edges", "program": "VASP 6.6.1, with our DFT code for the band edges and the permittivity, and pydefect 0.10.1 for the correction", "known_error": "This sort of defect wasn't checked systematically, but donors' levels deeper than 0.1 eV were 0.4 eV from measured ones on average, and anion vacancies' 0.6 eV; formation energies were 0.5 eV off for Schottky and Frenkel pairs, nearly all in halides, and a like calculation of neutral oxygen vacancies was 0.8 eV off."}, "notes": ["Charges from +4 to −4 were calculated, in a supercell of 66 atoms whose images lie 10.3 Å apart. There, at one mean-value k-point, away from Γ, VASP relaxed 37 defect structures with PBEsol, and then, with r²SCAN+rVV10, the best at each charge that the defect held. A relaxation stops, often at its first step in the second functional, once it is predicted to gain under 4 meV more in the first or 8 meV in the second, and that gain is counted. One that runs out of steps may have up to 50 meV left. The size correction (after Kumagai and Oba) uses a static permittivity of 6.4 to 15.2 by axis.", "Each charge's spin was chosen at a k-point that splits degenerate levels, and in PBEsol unless another came close there, so a higher one may be the true one.", "The remaining notes are on the crystal's structure and ground state.", "In a wide-gap oxide of Ti, V, Nb, Ta, Mo or W, the gap in r²SCAN+rVV10 is typically 0 to 15% below the measured edge of absorption, by our tests."], "caution": "Some of these results are doubtful; see the notes after them.", "values": {"stable_charges": null, "transition_levels": null, "formation_energy_with_fermi_level_at_valence_band_top_eV": null, "formation_energy_with_fermi_level_in_mid_gap_eV": null}, "structure": {"cell": {"a": 5.922, "c": 5.526}, "sites": [["Zr", "1a", 0, 0, 0], ["Mo", "2d", "1/3", "2/3", 0.3111], ["O", "2d", "1/3", "2/3", 0.6188], ["O", "6i", 0.1677, 0.8323, 0.2109]], "relaxed_in": "r²SCAN+rVV10", "starting_structure": "a calculated one from the Materials Project"}, "ground_state": {"method": "r²SCAN+rVV10", "program": "our DFT code", "energy_above_hull_meV_per_atom": 33, "magnetic_order": "none"}, "notes_on_the_results": {"notes": ["The band edges are HSE06's, by our DFT code, 4.6 eV apart. Aligned by the mean electrostatic potential, HSE06's valence-band top lies 0.68 eV below r²SCAN+rVV10's, and its conduction-band bottom 0.34 eV above r²SCAN+rVV10's, whose gap is 3.59 eV with the supercell's settings. Unless it is said below, a deep level stays put while those edges move, so its depth changes by that edge's shift.", "The defect's levels aren't settled, since at a charge of +4 a run didn't finish or didn't settle, and at a charge of +2, 0, −1, −2, −3 and −4 the whole cell rearranged. Started from the same rearrangement, the perfect supercell falls by 0.16 eV in PBEsol, so at the search's rough settings the crystal itself isn't stable.", "The study goes on without counting those runs of the defect, so none of the numbers below is settled. That leaves no calculated state at a charge of −3 and −4, though one there may be stable. It may lie far lower, so any formation energy below may be far too high, and any charge beyond those that were calculated is a guess. Started from the distortion around one of the defect's states, the perfect supercell falls by 0.15 eV in PBEsol, and each state's energy may hold a gain of that kind. As the Fermi level rises through the gap, the defect's charge goes from +2 to 0, then −2. (+2/0) isn't settled: at a charge of +1, a further electron may well be held like the one before it, but this method can't show by how much. Whatever that state's energy, the charges +2 and 0 cross 0.96 eV above the valence-band top and 3.65 eV below the conduction-band bottom. The charge of 0 may not be stable at all, since the state at a charge of +1 may lie lower. (0/−2) lies 2.33 eV above the valence-band top and 2.29 eV below the conduction-band bottom. It takes more than one electron at once (negative U), and there the charge −1 lies 0.19 eV higher with its hole self-trapped (and its self-interaction taken out).", "At a charge of −2, its 6 nearest O (at first 2.08 Å away) move by up to 0.4 Å outwards and 0.4 Å inwards, and two O have formed a bond of 1.43 Å. At a charge of 0, its 6 nearest O (at first 2.08 Å away) move by up to 0.3 Å outwards and 0.5 Å inwards, and 4 atoms have between them formed 2 O–O bonds of 1.44 Å. At a charge of +2, with two unpaired electrons and 69% of the atoms' spin on four O, its 6 nearest O (at first 2.08 Å away) move by up to 0.2 Å outwards and 0.6 Å inwards, and 4 atoms have between them formed 2 O–O bonds of 1.32 Å.", "Formation energy, not settled: 7.58 eV with the Fermi level in mid-gap (5.66 eV at the valence-band top and 3.00 eV at the conduction-band bottom), under the conditions of growth that favour the defect most, with a chemical potential, counted from the element at 0 K, of −9.20 eV for Zr, in equilibrium with O₂ gas at 1000 K and 1 bar and solid ZrO₂ from the Materials Project. Under the conditions that favour it least, it costs 1.12 eV more. These energies put the crystal 27 meV per atom above its competing phases of other formulas, which is within the functional's error, so it is taken as level with them, which narrows the chemical potentials' range or fixes them.", "At a charge of −1 the defect can capture an electron from the conduction-band bottom, which frees 2.48 eV. Its luminescence isn't settled, since its levels aren't, so these numbers are only for information. The atoms then move, by 3.9 amu^½ Å in mass-weighted distance, and give 0.91 eV to phonons, so the emission peaks at 1.57 eV. Of that relaxation, 0.25 eV is the correction for the cell's size, mostly for the ions' polarisation beyond it. The motion and its forces are only those within the cell. By the forces that set off that motion, the phonons' mean energy is 83 meV, and so the Huang–Rhys factor is 11. That makes the band 0.65 eV wide at half its height in the cold, and 0.67 eV at 300 K. The two states' parabolas cross 0.67 eV up, which is the classical barrier to capture without light. Any error in HSE06's gap passes into these energies. This capture is at the level (−1/−2), 2.13 eV above the valence-band top and 2.48 eV below the conduction-band bottom. That isn't among the levels above, since the state at a charge of −1 misses being stable by 0.19 eV where it comes nearest. In that state the hole traps itself. 58% of its orbital is on one O, with 32% on another O nearby. The first O's bond to Mo, of 1.69 Å, lengthens by 0.10 Å.", "At a charge of +4, +2, 0, −1, −2, −3 and −4 at least one starting structure didn't settle, or rearranged the whole cell, and is left out. At a charge of −2 or above, the vacancy's holes can bond the anions around it in many ways. So further starting structures brought those anions together, or moved one towards the empty site. The most promising new structures, if any, were also relaxed in r²SCAN+rVV10, and count where it finds them clearly lower. A still lower one isn't ruled out.", "These further numbers aren't settled. States at a charge of +2, 0, −1, −2, −3 and −4 aren't counted, since the whole cell rearranged. A state at a charge of +1 isn't counted, since this method can't put a further, loosely held hole on the same footing as the trapped first one. If they are counted, then by r²SCAN+rVV10's own states, at +4, +2, +1, 0, −1, −2, −3 and −4, without the trapped one, (+2/−1) lies 1.91 eV above the valence-band top, (−1/−2) lies 2.12 eV above the valence-band top, (−2/−4) lies 1.99 eV below the conduction-band bottom, the metastable (+2/+1) lies 0.23 eV below the conduction-band bottom, the uncounted state at a charge of 0 misses being stable by 0.14 eV and the uncounted state at a charge of −3 misses being stable by 1.21 eV. A carrier in a wide orbital is counted from its band edge there, and moves with it from r²SCAN to HSE06. The energy of so spread a hole depends on the cell. At its one k-point, the perfect crystal's highest filled level lies 0.08 eV below the valence-band top. A rearranged cell's energy may include the 0.16 eV that the perfect supercell gains too. The formation energy in mid-gap is then 6.03 eV, under the conditions of growth that favour the defect most.", "The remaining notes are on the crystal's structure and ground state.", "The crystal lies 33 meV per atom above another structure of this formula, a measured one (COD 1540280) in space group C2/c."]}, "run_times": {"this_property": ["Our DFT code, r²SCAN single point, 2 runs (11 atoms): 7 s (4×4×4 k-mesh) and 12 s (336 k-points) on 4 vCPUs (AMD EPYC).", "Our DFT code, r²SCAN single point with band energies, 3 runs (11 atoms): from 7 s (150 k-points, bands at 4 k-points) to 10 s (4×4×4 k-mesh, bands at 15 k-points) on 4 vCPUs (AMD EPYC), summing to 26 s.", "Our DFT code, HSE06 single point with band energies (11 atoms, 48 k-points, bands at 1 k-point): 23 s on 16 vCPUs (AMD EPYC).", "Our DFT code, r²SCAN DFPT Γ-point phonons, permittivity and Born charges with their ground state (11 atoms, 4×4×4 k-mesh, further k-points of its own for the field's response): 15 s on 16 vCPUs (AMD EPYC).", "pydefect, finite-size charge corrections, 50 runs: 2 to 4 s each on 4 vCPUs (AMD EPYC), summing to 2.2 min.", "Its runs, timed or not, include those on the perfect crystal, and any on an element, but not those behind its hull of competing phases."]}}